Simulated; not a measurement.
{"formula": "Sr2Pt4CuP3", "space_group": "P-4m2", "property": "plasma frequency and Fermi velocity", "method": {"name": "r²SCAN", "program": "The DFT code and BoltzTraP2 26.3.1", "known_error": "In our tests on 28 metals, its plasma frequencies missed the measured ones by 13% in the median and were mostly too high, most of all in the magnets Fe and FeSn, at 1.7 and 2.6 times the measured."}, "notes": ["BoltzTraP2 interpolated the bands from 288 irreducible k-points. The sums over the Fermi surface are at 300 K, without spin–orbit coupling. The plasma frequency is Drude's, unscreened. All electrons are taken to have one mean free path λ, which isn't calculated. Correlations that make electrons heavier are left out."], "structure": {"cell": {"a": 4.315, "c": 9.626}, "sites": [["Sr", "2g", 0, 0.5, 0.2564], ["Pt", "1a", 0, 0, 0], ["Pt", "1b", 0.5, 0.5, 0], ["Pt", "2g", 0, 0.5, 0.6255], ["Cu", "1c", 0.5, 0.5, 0.5], ["P", "1d", 0, 0, 0.5], ["P", "2g", 0, 0.5, 0.8713]], "relaxed_in": "r²SCAN", "starting_structure": "a calculated one from the Alexandria database"}, "values": {"plasma_frequency_eV": 4.17, "rms_fermi_velocity_1e5_m_per_s": 5.5, "resistivity_times_mean_free_path_1e-16_ohm_m2": 15.9, "lowest_plasma_frequency_eV": 2.98, "highest_plasma_frequency_eV": 4.66, "resistivity_times_mean_free_path_along_best_axis_1e-16_ohm_m2": 12.7, "resistivity_times_mean_free_path_along_worst_axis_1e-16_ohm_m2": 31.9}, "ground_state": {"method": "r²SCAN", "program": "dft", "energy_above_hull_meV_per_atom": 108, "magnetic_order": "none"}, "notes_on_the_results": {"notes": ["The plasma frequency is 4.66 eV in the ab plane and 2.98 along c, with a root mean square of 4.17. On their own k-mesh, these sums have 0.40 states per eV and atom at the Fermi level.", "The resistivity times λ is 12.7 × 10⁻¹⁶ Ω m² in the ab plane and 31.9 along c, with a harmonic mean of 15.9."]}, "run_times": {"this_property": ["r²SCAN single point with band energies (10 atoms, 256 k-points, bands at 50 k-points): 23 s on 4 vCPUs (AMD EPYC).", "r²SCAN single point with band energies, 4 runs (10 atoms, 256 k-points): from 15 s (bands at 126 k-points) to 31 s (bands at 320 k-points) on 16 vCPUs, summing to 93 s.", "BoltzTraP2, band interpolation and Boltzmann transport, 3 runs (10 atoms): from 4 s (5 bands, 50 irreducible k-points) to 5 s (6 bands, 126 irreducible k-points) on 4 vCPUs (AMD EPYC), summing to 13 s.", "Together these used 27 vCPU-minutes."]}}